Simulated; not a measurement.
{"material": "amorphous Sm₀.₇Sr₀.₃O₁.₃₅ on 4H-SiC", "family": "amorphous insulators on GaN and silicon carbide", "design": {"channel": "4H-SiC", "host": "Sm", "guest": "Sr", "share": 0.3, "nitrogen": 0}, "what": "one periodic stack of amorphous Sm₀.₇Sr₀.₃O₁.₃₅ and 4H-SiC(0001), with two interfaces", "formula": "Sm26Sr11C120H24O62Si120", "method": "Quenched from the melt with the learned potential PET-MAD, and partly relaxed in r²SCAN (our DFT code) with the channel's inner planes held. The barriers use this stack's line-up, HSE06 edges for the channel, and dielectric-dependent PBE0 edges for the vibrating glass. The channel is two mirrored halves, whose backs are capped with hydrogen and face each other across a gap.", "check_against_measurements": {"summary": "Barriers for holes were compared with 18 photoemission values from three groups, mostly of simple oxides on GaN. A change of insulator within one group's values was 0.63 eV off, against 1.03 eV for predicting no change, but among the metal oxides alone it was hardly better than predicting no change. Barriers for electrons failed the same check (1.6 eV off, no better than no change), and oxynitrides, the interface's own dipole and the other properties are unchecked.", "properties": {"barrier for holes": {"bar": "missed, with an error in a change of 0.63 eV, where 0.5 was allowed and predicting no change gives 1.03", "least_change_taken_as_resolved": "0.65 eV"}}, "failed": {"barrier for electrons": "an error in a change of 1.63 eV, against a bar of 0.50 and 1.60 for predicting no change"}}, "known_limit": "Against 12 measured cases on GaN and SiC, ten of this method's conduction edges were within about 0.8 eV, as often high as low. MgO's was about 3 eV too low, and that of an oxide of Al and Ti 1.5 eV too high. So a change in the barrier for electrons between insulators was no better than predicting none. Where our DFT code holds a lanthanide's 4f shell in the core, it uses pslibrary's PAW files with an added f projector. That projector was set by agreement with VASP, so a repeat in VASP isn't wholly independent.", "caveats": ["The learned potential treated Sm as Y. DFT has Sm with its 4f shell in the core, so the edges leave out any 4f levels.", "By our own rule, a cell is partly crystallised if its cations' strongest Bragg peak is over half a perfect crystal's. Glassy ones have 0.15 to 0.4 of it, and some lie between.", "The hybrid's gaps of these glasses can miss those of real films by about 2 eV either way. Silica's is 9.9 eV against a measured 8.9 (Afanas'ev and Stesmans, 2000), and MgO's barriers on GaN are 2.3 eV for holes and 0.1 for electrons, against a measured 1.2 and 2.8 (Supardan and colleagues, 2019)."], "quench_ps": 13.8, "partly_crystallised": false, "strongest_bragg_peak_of_the_cations": 0.322, "barriers_ev": {"electrons": -0.416, "holes": 2.268}, "r2scan_gap_at_one_k_point_ev": 1.877, "largest_force_left_ev_angstrom": 0.509, "structure_from_learned_potential": {"lattice_angstrom": [[9.228, 5.328, 0.0], [-9.228, 5.328, 0.0], [0.0, 0.0, 46.461]], "sites_fractional": [["Si", 0.9973, 0.4953, 0.5903], ["Si", 0.1642, 0.8308, 0.591], ["Si", 0.0015, 0.0041, 0.5907], ["Si", 0.1669, 0.334, 0.5918], ["Si", 0.3376, 0.6703, 0.5907], ["Si", 0.3365, 0.1699, 0.5912], ["Si", 0.5032, 0.5044, 0.5908], ["Si", 0.6729, 0.8394, 0.5914], ["Si", 0.4999, 0.9996, 0.5806], ["Si", 0.6679, 0.342, 0.5914], ["Si", 0.8345, 0.6688, 0.5891], ["Si", 0.831, 0.1665, 0.5917], ["C", 0.1675, 0.6665, 0.5771], ["C", 0.3312, 0.9995, 0.5769], ["C", 0.1699, 0.1691, 0.5771], ["C", 0.3346, 0.5018, 0.5775], ["C", 0.503, 0.834, 0.5756], ["C", 0.501, 0.3364, 0.5767], ["C", 0.6677, 0.6696, 0.5765], ["C", 0.8356, 0.0038, 0.5764], ["C", 0.6657, 0.171, 0.5769], ["C", 0.834, 0.501, 0.5761], ["C", 0.0021, 0.8362, 0.5765], ["C", 0.9994, 0.3307, 0.5768], ["Si", 0.1662, 0.666, 0.5363], ["Si", 0.3317, 0.9998, 0.5351], ["Si", 0.1671, 0.1677, 0.5363], ["Si", 0.333, 0.4997, 0.5364], ["Si", 0.5006, 0.8323, 0.5348], ["Si", 0.5001, 0.3345, 0.5361], ["Si", 0.6668, 0.6672, 0.536], ["Si", 0.8343, 0.0008, 0.5362], ["Si", 0.6677, 0.1686, 0.5352], ["Si", 0.8332, 0.5001, 0.5358], ["Si", 0.0001, 0.8336, 0.536], ["Si", 0.0003, 0.3324, 0.5363], ["C", 0.1667, 0.5, 0.5222], ["C", 0.3333, 0.8333, 0.5222], ["C", 0.1667, 1.0, 0.5222], ["C", 0.3333, 0.3333, 0.5222], ["C", 0.5, 0.6667, 0.5222], ["C", 0.5, 0.1667, 0.5222], ["C", 0.6667, 0.5, 0.5222], ["C", 0.8333, 0.8333, 0.5222], ["C", 0.6667, 1.0, 0.5222], ["C", 0.8333, 0.3333, 0.5222], ["C", 0.0, 0.6667, 0.5222], ["C", 0.0, 0.1667, 0.5222], ["Si", 0.1667, 0.5, 0.4814], ["Si", 0.3333, 0.8333, 0.4814], ["Si", 0.1667, 1.0, 0.4814], ["Si", 0.3333, 0.3333, 0.4814], ["Si", 0.5, 0.6667, 0.4814], ["Si", 0.5, 0.1667, 0.4814], ["Si", 0.6667, 0.5, 0.4814], ["Si", 0.8333, 0.8333, 0.4814], ["Si", 0.6667, 1.0, 0.4814], ["Si", 0.8333, 0.3333, 0.4814], ["Si", 0.0, 0.6667, 0.4814], ["Si", 0.0, 0.1667, 0.4814], ["C", 0.1667, 0.6667, 0.4679], ["C", 0.3333, 0.0, 0.4679], ["C", 0.1667, 0.1667, 0.4679], ["C", 0.3333, 0.5, 0.4679], ["C", 0.5, 0.8333, 0.4679], ["C", 0.5, 0.3333, 0.4679], ["C", 0.6667, 0.6667, 0.4679], ["C", 0.8333, 0.0, 0.4679], ["C", 0.6667, 0.1667, 0.4679], ["C", 0.8333, 0.5, 0.4679], ["C", 0.0, 0.8333, 0.4679], ["C", 0.0, 0.3333, 0.4679], ["Si", 0.1667, 0.6667, 0.4272], ["Si", 0.3333, 0.0, 0.4272], ["Si", 0.1667, 0.1667, 0.4272], ["Si", 0.3333, 0.5, 0.4272], ["Si", 0.5, 0.8333, 0.4272], ["Si", 0.5, 0.3333, 0.4272], ["Si", 0.6667, 0.6667, 0.4272], ["Si", 0.8333, 0.0, 0.4272], ["Si", 0.6667, 0.1667, 0.4272], ["Si", 0.8333, 0.5, 0.4272], ["Si", 0.0, 0.8333, 0.4272], ["Si", 0.0, 0.3333, 0.4272], ["C", 1.0, 0.5, 0.4138], ["C", 0.1667, 0.8333, 0.4138], ["C", 0.0, 0.0, 0.4138], ["C", 0.1667, 0.3333, 0.4138], ["C", 0.3333, 0.6667, 0.4138], ["C", 0.3333, 0.1667, 0.4138], ["C", 0.5, 0.5, 0.4138], ["C", 0.6667, 0.8333, 0.4138], ["C", 0.5, 1.0, 0.4138], ["C", 0.6667, 0.3333, 0.4138], ["C", 0.8333, 0.6667, 0.4138], ["C", 0.8333, 0.1667, 0.4138], ["Si", 1.0, 0.5, 0.3731], ["Si", 0.1667, 0.8333, 0.3731], ["Si", 0.0, 0.0, 0.3731], ["Si", 0.1667, 0.3333, 0.3731], ["Si", 0.3333, 0.6667, 0.3731], ["Si", 0.3333, 0.1667, 0.3731], ["Si", 0.5, 0.5, 0.3731], ["Si", 0.6667, 0.8333, 0.3731], ["Si", 0.5, 1.0, 0.3731], ["Si", 0.6667, 0.3333, 0.3731], ["Si", 0.8333, 0.6667, 0.3731], ["Si", 0.8333, 0.1667, 0.3731], ["C", 0.1667, 0.6667, 0.3595], ["C", 0.3333, 0.0, 0.3595], ["C", 0.1667, 0.1667, 0.3595], ["C", 0.3333, 0.5, 0.3595], ["C", 0.5, 0.8333, 0.3595], ["C", 0.5, 0.3333, 0.3595], ["C", 0.6667, 0.6667, 0.3595], ["C", 0.8333, 0.0, 0.3595], ["C", 0.6667, 0.1667, 0.3595], ["C", 0.8333, 0.5, 0.3595], ["C", 0.0, 0.8333, 0.3595], ["C", 0.0, 0.3333, 0.3595], ["H", 0.1667, 0.6667, 0.3365], ["H", 0.3333, 0.0, 0.3365], ["H", 0.1667, 0.1667, 0.3365], ["H", 0.3333, 0.5, 0.3365], ["H", 0.5, 0.8333, 0.3365], ["H", 0.5, 0.3333, 0.3365], ["H", 0.6667, 0.6667, 0.3365], ["H", 0.8333, 0.0, 0.3365], ["H", 0.6667, 0.1667, 0.3365], ["H", 0.8333, 0.5, 0.3365], ["H", 0.0, 0.8333, 0.3365], ["H", 0.0, 0.3333, 0.3365], ["Si", 0.999, 0.4993, 0.0007], ["Si", 0.1701, 0.8316, 0.9995], ["Si", 0.0005, 0.0012, 0.999], ["Si", 0.1691, 0.337, 0.997], ["Si", 0.3418, 0.6675, 0.0004], ["Si", 0.3296, 0.164, 0.9995], ["Si", 0.5016, 0.498, 0.0008], ["Si", 0.6696, 0.8377, 0.9995], ["Si", 0.5013, 0.0014, 0.9996], ["Si", 0.6676, 0.3325, 0.0006], ["Si", 0.8314, 0.6642, 0.9996], ["Si", 0.8363, 0.1683, 0.0002], ["C", 0.1702, 0.6656, 0.013], ["C", 0.3333, 0.9993, 0.0132], ["C", 0.1653, 0.1685, 0.0124], ["C", 0.3347, 0.4985, 0.0134], ["C", 0.5034, 0.8361, 0.0137], ["C", 0.4997, 0.3305, 0.0136], ["C", 0.6673, 0.6686, 0.0132], ["C", 0.8354, 0.0014, 0.0134], ["C", 0.6687, 0.1669, 0.0135], ["C", 0.833, 0.4997, 0.0139], ["C", 0.0016, 0.8332, 0.0124], ["C", 0.0026, 0.3345, 0.0131], ["Si", 0.1674, 0.6666, 0.054], ["Si", 0.3331, 0.9998, 0.0539], ["Si", 0.1662, 0.1673, 0.0535], ["Si", 0.333, 0.4992, 0.054], ["Si", 0.5007, 0.8339, 0.0542], ["Si", 0.4997, 0.3326, 0.0541], ["Si", 0.6668, 0.6673, 0.054], ["Si", 0.8338, 0.0002, 0.0541], ["Si", 0.667, 0.1666, 0.0541], ["Si", 0.8331, 0.5, 0.0543], ["Si", 0.0005, 0.8336, 0.0536], ["Si", 0.0009, 0.3334, 0.0539], ["C", 0.1667, 0.5, 0.0676], ["C", 0.3333, 0.8333, 0.0676], ["C", 0.1667, 1.0, 0.0676], ["C", 0.3333, 0.3333, 0.0676], ["C", 0.5, 0.6667, 0.0676], ["C", 0.5, 0.1667, 0.0676], ["C", 0.6667, 0.5, 0.0676], ["C", 0.8333, 0.8333, 0.0676], ["C", 0.6667, 1.0, 0.0676], ["C", 0.8333, 0.3333, 0.0676], ["C", 0.0, 0.6667, 0.0676], ["C", 0.0, 0.1667, 0.0676], ["Si", 0.1667, 0.5, 0.1084], ["Si", 0.3333, 0.8333, 0.1084], ["Si", 0.1667, 1.0, 0.1084], ["Si", 0.3333, 0.3333, 0.1084], ["Si", 0.5, 0.6667, 0.1084], ["Si", 0.5, 0.1667, 0.1084], ["Si", 0.6667, 0.5, 0.1084], ["Si", 0.8333, 0.8333, 0.1084], ["Si", 0.6667, 1.0, 0.1084], ["Si", 0.8333, 0.3333, 0.1084], ["Si", 0.0, 0.6667, 0.1084], ["Si", 0.0, 0.1667, 0.1084], ["C", 0.1667, 0.6667, 0.122], ["C", 0.3333, 0.0, 0.122], ["C", 0.1667, 0.1667, 0.122], ["C", 0.3333, 0.5, 0.122], ["C", 0.5, 0.8333, 0.122], ["C", 0.5, 0.3333, 0.122], ["C", 0.6667, 0.6667, 0.122], ["C", 0.8333, 0.0, 0.122], ["C", 0.6667, 0.1667, 0.122], ["C", 0.8333, 0.5, 0.122], ["C", 0.0, 0.8333, 0.122], ["C", 0.0, 0.3333, 0.122], ["Si", 0.1667, 0.6667, 0.1626], ["Si", 0.3333, 0.0, 0.1626], ["Si", 0.1667, 0.1667, 0.1626], ["Si", 0.3333, 0.5, 0.1626], ["Si", 0.5, 0.8333, 0.1626], ["Si", 0.5, 0.3333, 0.1626], ["Si", 0.6667, 0.6667, 0.1626], ["Si", 0.8333, 0.0, 0.1626], ["Si", 0.6667, 0.1667, 0.1626], ["Si", 0.8333, 0.5, 0.1626], ["Si", 0.0, 0.8333, 0.1626], ["Si", 0.0, 0.3333, 0.1626], ["C", 1.0, 0.5, 0.176], ["C", 0.1667, 0.8333, 0.176], ["C", 0.0, 0.0, 0.176], ["C", 0.1667, 0.3333, 0.176], ["C", 0.3333, 0.6667, 0.176], ["C", 0.3333, 0.1667, 0.176], ["C", 0.5, 0.5, 0.176], ["C", 0.6667, 0.8333, 0.176], ["C", 0.5, 1.0, 0.176], ["C", 0.6667, 0.3333, 0.176], ["C", 0.8333, 0.6667, 0.176], ["C", 0.8333, 0.1667, 0.176], ["Si", 1.0, 0.5, 0.2168], ["Si", 0.1667, 0.8333, 0.2168], ["Si", 0.0, 0.0, 0.2168], ["Si", 0.1667, 0.3333, 0.2168], ["Si", 0.3333, 0.6667, 0.2168], ["Si", 0.3333, 0.1667, 0.2168], ["Si", 0.5, 0.5, 0.2168], ["Si", 0.6667, 0.8333, 0.2168], ["Si", 0.5, 1.0, 0.2168], ["Si", 0.6667, 0.3333, 0.2168], ["Si", 0.8333, 0.6667, 0.2168], ["Si", 0.8333, 0.1667, 0.2168], ["C", 0.1667, 0.6667, 0.2303], ["C", 0.3333, 0.0, 0.2303], ["C", 0.1667, 0.1667, 0.2303], ["C", 0.3333, 0.5, 0.2303], ["C", 0.5, 0.8333, 0.2303], ["C", 0.5, 0.3333, 0.2303], ["C", 0.6667, 0.6667, 0.2303], ["C", 0.8333, 0.0, 0.2303], ["C", 0.6667, 0.1667, 0.2303], ["C", 0.8333, 0.5, 0.2303], ["C", 0.0, 0.8333, 0.2303], ["C", 0.0, 0.3333, 0.2303], ["H", 0.1667, 0.6667, 0.2534], ["H", 0.3333, 0.0, 0.2534], ["H", 0.1667, 0.1667, 0.2534], ["H", 0.3333, 0.5, 0.2534], ["H", 0.5, 0.8333, 0.2534], ["H", 0.5, 0.3333, 0.2534], ["H", 0.6667, 0.6667, 0.2534], ["H", 0.8333, 0.0, 0.2534], ["H", 0.6667, 0.1667, 0.2534], ["H", 0.8333, 0.5, 0.2534], ["H", 0.0, 0.8333, 0.2534], ["H", 0.0, 0.3333, 0.2534], ["Sm", 0.5399, 0.6622, 0.9358], ["Sm", 0.287, 0.2747, 0.7773], ["O", 0.0098, 0.6653, 0.6783], ["O", 0.8953, 0.645, 0.7415], ["O", 0.023, 0.1328, 0.8996], ["O", 0.5961, 0.6677, 0.8507], ["O", 0.8334, 0.669, 0.6241], ["Sm", 0.2888, 0.9762, 0.7706], ["O", 0.8271, 0.658, 0.9646], ["O", 0.4261, 0.2203, 0.7481], ["O", 0.4597, 0.4538, 0.9085], ["O", 0.5003, 0.0035, 0.9648], ["O", 0.2439, 0.4126, 0.8683], ["O", 0.4091, 0.5007, 0.7601], ["O", 0.4903, 0.493, 0.6876], ["O", 0.6671, 0.35, 0.6264], ["O", 0.196, 0.2867, 0.6935], ["O", 0.836, 0.0037, 0.8388], ["Sm", 0.2903, 0.4927, 0.7166], ["Sm", 0.465, 0.958, 0.9217], ["O", 0.9913, 0.4971, 0.9653], ["Sm", 0.5144, 0.066, 0.7202], ["Sm", 0.2248, 0.8578, 0.8395], ["O", 0.45, 0.9493, 0.855], ["O", 0.7694, 0.7303, 0.6805], ["Sm", 0.9848, 0.8368, 0.6555], ["O", 0.36, 0.6706, 0.9651], ["Sm", 0.4888, 0.3035, 0.938], ["O", 0.5267, 0.0523, 0.7736], ["O", 0.7335, 0.227, 0.8305], ["O", 0.4167, 0.699, 0.8132], ["O", 0.0808, 0.9427, 0.8478], ["Sr", 0.8863, 0.6415, 0.7925], ["Sm", 0.9709, 0.5639, 0.8781], ["Sm", 0.372, 0.6442, 0.8611], ["O", 0.0394, 0.9867, 0.6906], ["O", 0.6195, 0.0064, 0.6899], ["O", 0.9906, 0.9954, 0.9634], ["O", 0.3221, 0.1617, 0.9647], ["Sm", 0.5701, 0.2476, 0.8036], ["Sm", 0.3393, 0.3284, 0.6543], ["O", 0.3545, 0.6886, 0.6253], ["O", 0.509, 0.5043, 0.6265], ["Sm", 0.8562, 0.8508, 0.8647], ["Sr", 0.5644, 0.1127, 0.6471], ["Sm", 0.8294, 0.3284, 0.9355], ["Sr", 0.5449, 0.7555, 0.6668], ["Sr", 0.2664, 0.1992, 0.8554], ["O", 0.7877, 0.8043, 0.911], ["Sm", 0.2406, 0.1151, 0.7113], ["Sm", 0.6224, 0.5007, 0.8725], ["Sm", 0.5653, 0.6275, 0.799], ["O", 0.1681, 0.8174, 0.9638], ["Sr", 0.1869, 0.5485, 0.7931], ["O", 0.7653, 0.7968, 0.783], ["Sm", 0.9861, 0.8159, 0.9389], ["O", 0.8455, 0.6371, 0.8534], ["O", 0.1715, 0.3306, 0.6272], ["O", 0.7437, 0.3996, 0.8971], ["O", 0.9933, 0.4843, 0.6247], ["O", 0.3948, 0.7218, 0.9085], ["Sr", 0.9901, 0.0067, 0.8013], ["O", 0.1329, 0.2759, 0.8081], ["Sr", 0.9585, 0.1502, 0.6605], ["O", 0.13, 0.0644, 0.7558], ["O", 0.5244, 0.3053, 0.8486], ["O", 0.8068, 0.1637, 0.6257], ["Sm", 0.6089, 0.1776, 0.8715], ["O", 0.0416, 0.4393, 0.9094], ["O", 0.085, 0.7355, 0.9074], ["O", 0.277, 0.9147, 0.7253], ["O", 0.1551, 0.7837, 0.7955], ["O", 0.6703, 0.3316, 0.9649], ["O", 0.8414, 0.172, 0.9647], ["O", 0.1373, 0.521, 0.7434], ["O", 0.2769, 0.6471, 0.6899], ["Sr", 0.6174, 0.958, 0.8145], ["O", 0.1724, 0.3494, 0.9617], ["Sm", 0.1854, 0.3419, 0.9141], ["Sm", 0.0976, 0.6754, 0.7203], ["O", 0.3494, 0.168, 0.626], ["O", 0.6308, 0.4609, 0.7895], ["O", 0.6734, 0.8474, 0.9639], ["Sm", 0.8404, 0.0208, 0.932], ["Sm", 0.1604, 0.6418, 0.6498], ["Sm", 0.1774, 0.6367, 0.9386], ["O", 0.6709, 0.849, 0.6252], ["O", 0.4568, 0.1841, 0.6885], ["O", 0.0033, 0.0077, 0.6256], ["O", 0.1634, 0.8293, 0.6263], ["Sm", 0.6878, 0.5307, 0.6567], ["O", 0.1513, 0.6276, 0.8484], ["O", 0.5053, 0.4931, 0.9656], ["O", 0.698, 0.0987, 0.9096], ["Sr", 0.8666, 0.846, 0.7267], ["Sr", 0.9754, 0.2523, 0.8504], ["Sr", 0.6059, 0.4636, 0.7333], ["O", 0.3243, 0.1273, 0.8072], ["O", 0.4376, 0.1313, 0.9049]]}, "structure_after_r2scan": {"lattice_angstrom": [[9.228, 5.328, 0.0], [-9.228, 5.328, 0.0], [0.0, 0.0, 46.461]], "sites_fractional": [["Si", 0.9891, 0.4917, 0.5886], ["Si", 0.1644, 0.8276, 0.5908], ["Si", 0.0019, 0.0059, 0.5909], ["Si", 0.1648, 0.339, 0.5907], ["Si", 0.3386, 0.6704, 0.5898], ["Si", 0.3349, 0.1679, 0.591], ["Si", 0.5023, 0.5042, 0.591], ["Si", 0.6733, 0.841, 0.5916], ["Si", 0.4994, 0.9992, 0.58], ["Si", 0.6647, 0.3389, 0.5906], ["Si", 0.8314, 0.6666, 0.5887], ["Si", 0.8299, 0.167, 0.5908], ["C", 0.1654, 0.6633, 0.5769], ["C", 0.3302, 0.998, 0.5767], ["C", 0.1693, 0.171, 0.5775], ["C", 0.3351, 0.5025, 0.5768], ["C", 0.5035, 0.8348, 0.5754], ["C", 0.4984, 0.3352, 0.5767], ["C", 0.6662, 0.6704, 0.5766], ["C", 0.8359, 0.0041, 0.5765], ["C", 0.6647, 0.1701, 0.5761], ["C", 0.8291, 0.5002, 0.575], ["C", 0.0016, 0.836, 0.5772], ["C", 0.9968, 0.3302, 0.5758], ["Si", 0.1657, 0.6652, 0.5361], ["Si", 0.3316, 0.9995, 0.5349], ["Si", 0.1672, 0.1683, 0.5365], ["Si", 0.3333, 0.4998, 0.5362], ["Si", 0.5009, 0.8325, 0.5346], ["Si", 0.4996, 0.3345, 0.5362], ["Si", 0.6665, 0.6673, 0.5361], ["Si", 0.8346, 0.0008, 0.5362], ["Si", 0.6673, 0.1682, 0.5348], ["Si", 0.8319, 0.4999, 0.5353], ["Si", 1.0, 0.8335, 0.5363], ["Si", 0.9998, 0.3319, 0.5358], ["C", 0.1667, 0.5, 0.5222], ["C", 0.3333, 0.8333, 0.5222], ["C", 0.1667, 1.0, 0.5222], ["C", 0.3333, 0.3333, 0.5222], ["C", 0.5, 0.6667, 0.5222], ["C", 0.5, 0.1667, 0.5222], ["C", 0.6667, 0.5, 0.5222], ["C", 0.8333, 0.8333, 0.5222], ["C", 0.6667, 1.0, 0.5222], ["C", 0.8333, 0.3333, 0.5222], ["C", 0.0, 0.6667, 0.5222], ["C", 0.0, 0.1667, 0.5222], ["Si", 0.1667, 0.5, 0.4814], ["Si", 0.3333, 0.8333, 0.4814], ["Si", 0.1667, 1.0, 0.4814], ["Si", 0.3333, 0.3333, 0.4814], ["Si", 0.5, 0.6667, 0.4814], ["Si", 0.5, 0.1667, 0.4814], ["Si", 0.6667, 0.5, 0.4814], ["Si", 0.8333, 0.8333, 0.4814], ["Si", 0.6667, 1.0, 0.4814], ["Si", 0.8333, 0.3333, 0.4814], ["Si", 0.0, 0.6667, 0.4814], ["Si", 0.0, 0.1667, 0.4814], ["C", 0.1667, 0.6667, 0.4679], ["C", 0.3333, 0.0, 0.4679], ["C", 0.1667, 0.1667, 0.4679], ["C", 0.3333, 0.5, 0.4679], ["C", 0.5, 0.8333, 0.4679], ["C", 0.5, 0.3333, 0.4679], ["C", 0.6667, 0.6667, 0.4679], ["C", 0.8333, 0.0, 0.4679], ["C", 0.6667, 0.1667, 0.4679], ["C", 0.8333, 0.5, 0.4679], ["C", 0.0, 0.8333, 0.4679], ["C", 0.0, 0.3333, 0.4679], ["Si", 0.1667, 0.6667, 0.4272], ["Si", 0.3333, 0.0, 0.4272], ["Si", 0.1667, 0.1667, 0.4272], ["Si", 0.3333, 0.5, 0.4272], ["Si", 0.5, 0.8333, 0.4272], ["Si", 0.5, 0.3333, 0.4272], ["Si", 0.6667, 0.6667, 0.4272], ["Si", 0.8333, 0.0, 0.4272], ["Si", 0.6667, 0.1667, 0.4272], ["Si", 0.8333, 0.5, 0.4272], ["Si", 0.0, 0.8333, 0.4272], ["Si", 0.0, 0.3333, 0.4272], ["C", 1.0, 0.5, 0.4138], ["C", 0.1667, 0.8333, 0.4138], ["C", 0.0, 0.0, 0.4138], ["C", 0.1667, 0.3333, 0.4138], ["C", 0.3333, 0.6667, 0.4138], ["C", 0.3333, 0.1667, 0.4138], ["C", 0.5, 0.5, 0.4138], ["C", 0.6667, 0.8333, 0.4138], ["C", 0.5, 1.0, 0.4138], ["C", 0.6667, 0.3333, 0.4138], ["C", 0.8333, 0.6667, 0.4138], ["C", 0.8333, 0.1667, 0.4138], ["Si", 1.0, 0.5, 0.3731], ["Si", 0.1667, 0.8333, 0.3731], ["Si", 0.0, 0.0, 0.3731], ["Si", 0.1667, 0.3333, 0.3731], ["Si", 0.3333, 0.6667, 0.3731], ["Si", 0.3333, 0.1667, 0.3731], ["Si", 0.5, 0.5, 0.3731], ["Si", 0.6667, 0.8333, 0.3731], ["Si", 0.5, 1.0, 0.3731], ["Si", 0.6667, 0.3333, 0.3731], ["Si", 0.8333, 0.6667, 0.3731], ["Si", 0.8333, 0.1667, 0.3731], ["C", 0.1667, 0.6667, 0.3595], ["C", 0.3333, 0.0, 0.3595], ["C", 0.1667, 0.1667, 0.3595], ["C", 0.3333, 0.5, 0.3595], ["C", 0.5, 0.8333, 0.3595], ["C", 0.5, 0.3333, 0.3595], ["C", 0.6667, 0.6667, 0.3595], ["C", 0.8333, 0.0, 0.3595], ["C", 0.6667, 0.1667, 0.3595], ["C", 0.8333, 0.5, 0.3595], ["C", 0.0, 0.8333, 0.3595], ["C", 0.0, 0.3333, 0.3595], ["H", 0.1667, 0.6667, 0.3365], ["H", 0.3333, 0.0, 0.3365], ["H", 0.1667, 0.1667, 0.3365], ["H", 0.3333, 0.5, 0.3365], ["H", 0.5, 0.8333, 0.3365], ["H", 0.5, 0.3333, 0.3365], ["H", 0.6667, 0.6667, 0.3365], ["H", 0.8333, 0.0, 0.3365], ["H", 0.6667, 0.1667, 0.3365], ["H", 0.8333, 0.5, 0.3365], ["H", 0.0, 0.8333, 0.3365], ["H", 0.0, 0.3333, 0.3365], ["Si", 0.9925, 0.4953, 0.0014], ["Si", 0.1694, 0.8308, 0.9983], ["Si", 0.9986, 0.9992, 0.9988], ["Si", 0.1676, 0.3395, 0.9974], ["Si", 0.3389, 0.6701, 0.0003], ["Si", 0.3266, 0.1623, 0.9994], ["Si", 0.4997, 0.4963, 0.0011], ["Si", 0.6658, 0.832, 0.0011], ["Si", 0.5037, 0.0046, 0.0008], ["Si", 0.6655, 0.3332, 0.0024], ["Si", 0.832, 0.6649, 0.9995], ["Si", 0.8352, 0.1632, 0.0018], ["C", 0.1662, 0.6639, 0.0124], ["C", 0.332, 0.9981, 0.0129], ["C", 0.1635, 0.1689, 0.012], ["C", 0.3342, 0.501, 0.0131], ["C", 0.5014, 0.836, 0.014], ["C", 0.4958, 0.3283, 0.0141], ["C", 0.6662, 0.6651, 0.0136], ["C", 0.8334, 0.9965, 0.0141], ["C", 0.67, 0.168, 0.0145], ["C", 0.8312, 0.5007, 0.0147], ["C", 0.0026, 0.8333, 0.012], ["C", 0.0007, 0.3329, 0.0136], ["Si", 0.1666, 0.6663, 0.0538], ["Si", 0.3325, 0.9994, 0.0538], ["Si", 0.1658, 0.1674, 0.0534], ["Si", 0.3329, 0.4997, 0.0539], ["Si", 0.5002, 0.8338, 0.0544], ["Si", 0.4987, 0.332, 0.0544], ["Si", 0.6668, 0.6663, 0.0542], ["Si", 0.8335, 0.9991, 0.0544], ["Si", 0.6673, 0.1667, 0.0547], ["Si", 0.8329, 0.5004, 0.0547], ["Si", 0.0009, 0.8335, 0.0534], ["Si", 0.0006, 0.3331, 0.0542], ["C", 0.1667, 0.5, 0.0676], ["C", 0.3333, 0.8333, 0.0676], ["C", 0.1667, 1.0, 0.0676], ["C", 0.3333, 0.3333, 0.0676], ["C", 0.5, 0.6667, 0.0676], ["C", 0.5, 0.1667, 0.0676], ["C", 0.6667, 0.5, 0.0676], ["C", 0.8333, 0.8333, 0.0676], ["C", 0.6667, 1.0, 0.0676], ["C", 0.8333, 0.3333, 0.0676], ["C", 0.0, 0.6667, 0.0676], ["C", 0.0, 0.1667, 0.0676], ["Si", 0.1667, 0.5, 0.1084], ["Si", 0.3333, 0.8333, 0.1084], ["Si", 0.1667, 1.0, 0.1084], ["Si", 0.3333, 0.3333, 0.1084], ["Si", 0.5, 0.6667, 0.1084], ["Si", 0.5, 0.1667, 0.1084], ["Si", 0.6667, 0.5, 0.1084], ["Si", 0.8333, 0.8333, 0.1084], ["Si", 0.6667, 1.0, 0.1084], ["Si", 0.8333, 0.3333, 0.1084], ["Si", 0.0, 0.6667, 0.1084], ["Si", 0.0, 0.1667, 0.1084], ["C", 0.1667, 0.6667, 0.122], ["C", 0.3333, 0.0, 0.122], ["C", 0.1667, 0.1667, 0.122], ["C", 0.3333, 0.5, 0.122], ["C", 0.5, 0.8333, 0.122], ["C", 0.5, 0.3333, 0.122], ["C", 0.6667, 0.6667, 0.122], ["C", 0.8333, 0.0, 0.122], ["C", 0.6667, 0.1667, 0.122], ["C", 0.8333, 0.5, 0.122], ["C", 0.0, 0.8333, 0.122], ["C", 0.0, 0.3333, 0.122], ["Si", 0.1667, 0.6667, 0.1626], ["Si", 0.3333, 0.0, 0.1626], ["Si", 0.1667, 0.1667, 0.1626], ["Si", 0.3333, 0.5, 0.1626], ["Si", 0.5, 0.8333, 0.1626], ["Si", 0.5, 0.3333, 0.1626], ["Si", 0.6667, 0.6667, 0.1626], ["Si", 0.8333, 0.0, 0.1626], ["Si", 0.6667, 0.1667, 0.1626], ["Si", 0.8333, 0.5, 0.1626], ["Si", 0.0, 0.8333, 0.1626], ["Si", 0.0, 0.3333, 0.1626], ["C", 1.0, 0.5, 0.176], ["C", 0.1667, 0.8333, 0.176], ["C", 0.0, 0.0, 0.176], ["C", 0.1667, 0.3333, 0.176], ["C", 0.3333, 0.6667, 0.176], ["C", 0.3333, 0.1667, 0.176], ["C", 0.5, 0.5, 0.176], ["C", 0.6667, 0.8333, 0.176], ["C", 0.5, 1.0, 0.176], ["C", 0.6667, 0.3333, 0.176], ["C", 0.8333, 0.6667, 0.176], ["C", 0.8333, 0.1667, 0.176], ["Si", 1.0, 0.5, 0.2168], ["Si", 0.1667, 0.8333, 0.2168], ["Si", 0.0, 0.0, 0.2168], ["Si", 0.1667, 0.3333, 0.2168], ["Si", 0.3333, 0.6667, 0.2168], ["Si", 0.3333, 0.1667, 0.2168], ["Si", 0.5, 0.5, 0.2168], ["Si", 0.6667, 0.8333, 0.2168], ["Si", 0.5, 1.0, 0.2168], ["Si", 0.6667, 0.3333, 0.2168], ["Si", 0.8333, 0.6667, 0.2168], ["Si", 0.8333, 0.1667, 0.2168], ["C", 0.1667, 0.6667, 0.2303], ["C", 0.3333, 0.0, 0.2303], ["C", 0.1667, 0.1667, 0.2303], ["C", 0.3333, 0.5, 0.2303], ["C", 0.5, 0.8333, 0.2303], ["C", 0.5, 0.3333, 0.2303], ["C", 0.6667, 0.6667, 0.2303], ["C", 0.8333, 0.0, 0.2303], ["C", 0.6667, 0.1667, 0.2303], ["C", 0.8333, 0.5, 0.2303], ["C", 0.0, 0.8333, 0.2303], ["C", 0.0, 0.3333, 0.2303], ["H", 0.1667, 0.6667, 0.2534], ["H", 0.3333, 0.0, 0.2534], ["H", 0.1667, 0.1667, 0.2534], ["H", 0.3333, 0.5, 0.2534], ["H", 0.5, 0.8333, 0.2534], ["H", 0.5, 0.3333, 0.2534], ["H", 0.6667, 0.6667, 0.2534], ["H", 0.8333, 0.0, 0.2534], ["H", 0.6667, 0.1667, 0.2534], ["H", 0.8333, 0.5, 0.2534], ["H", 0.0, 0.8333, 0.2534], ["H", 0.0, 0.3333, 0.2534], ["Sm", 0.5178, 0.6492, 0.9348], ["Sm", 0.2892, 0.2728, 0.7775], ["O", 0.9704, 0.618, 0.6753], ["O", 0.8766, 0.6399, 0.7406], ["O", 0.004, 0.0365, 0.9016], ["O", 0.5834, 0.6604, 0.848], ["O", 0.827, 0.6606, 0.6235], ["Sm", 0.2974, 0.9669, 0.7744], ["O", 0.8336, 0.6631, 0.9644], ["O", 0.4389, 0.2143, 0.7494], ["O", 0.4314, 0.4386, 0.9079], ["O", 0.516, 0.0214, 0.966], ["O", 0.2149, 0.3413, 0.8694], ["O", 0.4025, 0.501, 0.7575], ["O", 0.474, 0.4763, 0.6887], ["O", 0.6567, 0.3371, 0.6255], ["O", 0.1666, 0.2492, 0.6928], ["O", 0.8217, 0.0017, 0.8381], ["Sm", 0.2642, 0.4696, 0.7156], ["Sm", 0.3938, 0.9216, 0.929], ["O", 0.9717, 0.4817, 0.9661], ["Sm", 0.547, 0.0658, 0.7232], ["Sm", 0.183, 0.7997, 0.8429], ["O", 0.4188, 0.9643, 0.8466], ["O", 0.7685, 0.7399, 0.6787], ["Sm", 0.9922, 0.8316, 0.6538], ["O", 0.3536, 0.6834, 0.9646], ["Sm", 0.4897, 0.3019, 0.9373], ["O", 0.5441, 0.0495, 0.7775], ["O", 0.7618, 0.2689, 0.8394], ["O", 0.3845, 0.6759, 0.8146], ["O", 0.0632, 0.9234, 0.8403], ["Sr", 0.8787, 0.6502, 0.7911], ["Sm", 0.9273, 0.4998, 0.8754], ["Sm", 0.3386, 0.582, 0.8619], ["O", 0.0673, 0.9194, 0.6973], ["O", 0.6527, 0.0045, 0.6896], ["O", 0.9891, 0.9925, 0.9632], ["O", 0.3138, 0.1547, 0.9643], ["Sm", 0.5821, 0.2519, 0.8064], ["Sm", 0.3199, 0.3213, 0.6524], ["O", 0.3598, 0.6907, 0.6243], ["O", 0.5076, 0.5043, 0.6267], ["Sm", 0.8542, 0.8528, 0.8649], ["Sr", 0.5584, 0.1034, 0.6469], ["Sm", 0.8025, 0.2944, 0.9382], ["Sr", 0.5361, 0.7322, 0.6647], ["Sr", 0.2687, 0.1478, 0.8583], ["O", 0.7415, 0.7588, 0.9098], ["Sm", 0.2629, 0.1099, 0.7117], ["Sm", 0.6157, 0.5025, 0.8739], ["Sm", 0.5521, 0.6245, 0.7964], ["O", 0.1759, 0.8195, 0.9617], ["Sr", 0.1621, 0.5313, 0.79], ["O", 0.7558, 0.8017, 0.7805], ["Sm", 0.9873, 0.8132, 0.9347], ["O", 0.8468, 0.6298, 0.8538], ["O", 0.1664, 0.3545, 0.6261], ["O", 0.7054, 0.3739, 0.9021], ["O", 0.9631, 0.4702, 0.6224], ["O", 0.3662, 0.7009, 0.9053], ["Sr", 0.9744, 0.01, 0.7981], ["O", 0.1076, 0.2753, 0.8013], ["Sr", 0.8903, 0.0914, 0.661], ["O", 0.1381, 0.054, 0.7568], ["O", 0.5197, 0.3011, 0.8508], ["O", 0.801, 0.1636, 0.6248], ["Sm", 0.5884, 0.1508, 0.8743], ["O", 0.0118, 0.3726, 0.9087], ["O", 0.0724, 0.696, 0.9036], ["O", 0.3082, 0.9125, 0.7278], ["O", 0.1396, 0.7562, 0.7964], ["O", 0.6648, 0.3347, 0.9672], ["O", 0.8407, 0.1529, 0.9665], ["O", 0.1086, 0.512, 0.7406], ["O", 0.2715, 0.638, 0.6886], ["Sr", 0.589, 0.9278, 0.8175], ["O", 0.1709, 0.3631, 0.9618], ["Sm", 0.1592, 0.2689, 0.9166], ["Sm", 0.0871, 0.6849, 0.7172], ["O", 0.3429, 0.1579, 0.626], ["O", 0.6256, 0.4618, 0.7894], ["O", 0.6619, 0.8293, 0.9657], ["Sm", 0.8055, 0.985, 0.9326], ["Sm", 0.1481, 0.6072, 0.6472], ["Sm", 0.1547, 0.5824, 0.9369], ["O", 0.6767, 0.8588, 0.6257], ["O", 0.4977, 0.1913, 0.6908], ["O", 0.0071, 0.0141, 0.6261], ["O", 0.168, 0.8192, 0.6261], ["Sm", 0.701, 0.5156, 0.6585], ["O", 0.1149, 0.5525, 0.8465], ["O", 0.4982, 0.4853, 0.966], ["O", 0.66, 0.0637, 0.9122], ["Sr", 0.8582, 0.8432, 0.7252], ["Sr", 0.9828, 0.2542, 0.8457], ["Sr", 0.6012, 0.4567, 0.7323], ["O", 0.3348, 0.1417, 0.8077], ["O", 0.3898, 0.1009, 0.9045]]}, "definitions": "The barrier for holes is the channel's valence edge less the insulator's, and that for electrons is the insulator's conduction edge less the channel's. By our own rule, the glass's valence edge passes over one filled level for every 20 anions, which in oxides usually puts it 0.2 to 0.7 eV under the highest, and with nitrogen can put it further. Its conduction edge passes over up to as many empty levels that are spread over fewer than ten atoms.", "run_times": ["r²SCAN and HSE06 on the channel's crystal in our DFT code (8 atoms): 8 s on 16 vCPUs (Intel Xeon).", "melt, quench and vibrations of the glass with PET-MAD, 6 runs (94 atoms): 1,532 to 1,611 s each on 4 vCPUs (AMD EPYC).", "r²SCAN relaxation of the glass in our DFT code, 6 runs (94 atoms): 260 to 759 s each on 16 vCPUs (Intel Xeon).", "levels of the glass in our DFT code, once with HSE06 and twice with dielectric-dependent PBE0, 6 runs (94 atoms): 400 to 772 s each on 16 vCPUs (Intel Xeon).", "melt and quench of the insulator on the channel with PET-MAD, 10 runs (267 atoms): 1,070 to 1,434 s each on 16 vCPUs (AMD EPYC).", "r²SCAN relaxation of the stack in our DFT code, 10 runs (363 atoms): 288 to 901 s each on 16 vCPUs (Intel Xeon)."]}